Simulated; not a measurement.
{"formula": "CaPt3P", "space_group": "P4/nmm", "property": "shifts of the vibrations at Γ with pressure", "method": {"name": "harmonic modes at Γ, from force constants by perturbation theory in r²SCAN, in cells with 2% less and more volume, with the shape and atoms relaxed", "program": "Our DFT code, with our own scripts for the modes and their slopes", "known_error": "In our only test on a metal, Sb, the slope was nearly twice the measured one, while in 14 insulators without moments, half of 62 measured slopes, all under 10 cm⁻¹ per GPa, were met within 0.4."}, "notes": ["A Grüneisen parameter is −d ln ν/d ln V, and a slope is that times the frequency over the bulk modulus, both at zero pressure and 0 K.", "In our tests, two codes' Grüneisen parameters differed by up to 0.15 for lines above 170 cm⁻¹, and mostly by up to 0.4 for those from 90 to 150, and none under 90 was compared. For a line near 90 cm⁻¹ that pressure softens fast, they were −5.9 and −4.4.", "In our tests on 20 non-magnetic metals in r²SCAN, 1.5 times the k-points along each axis changed the highest line's Grüneisen parameter by 3% or less in 18, and by 10 and 14% in the other two.", "The k-points can move a metal's low modes far: in our tests a denser mesh raised one by half in one metal, and made a large imaginary one real in another.", "The values leave out spin–orbit coupling."], "caution": "Some of these results are doubtful; see the notes after them.", "values": {"highest_mode_slope_cm-1_per_GPa": 4.8, "highest_mode_gruneisen_parameter": 1.57, "least_gruneisen_parameter_of_modes_from_50_cm-1": -1.6, "modes": [{"frequency_cm-1": 52, "symmetry": "A1u", "allowed_in": "neither Raman nor infrared", "gruneisen_parameter": -1.6, "slope_cm-1_per_GPa": -0.5, "kinetic_energy_and_motion": "Pt 100%"}, {"frequency_cm-1": 62, "symmetry": "Eu", "allowed_in": "infrared", "gruneisen_parameter": 1.8, "slope_cm-1_per_GPa": 0.7, "kinetic_energy_and_motion": "Pt 96%"}, {"frequency_cm-1": 67, "symmetry": "B2u", "allowed_in": "neither Raman nor infrared", "gruneisen_parameter": 10.2, "slope_cm-1_per_GPa": 4.5, "kinetic_energy_and_motion": "Pt 100%"}, {"frequency_cm-1": 75, "symmetry": "Eg", "allowed_in": "Raman", "gruneisen_parameter": 1.8, "slope_cm-1_per_GPa": 0.9, "kinetic_energy_and_motion": "Pt 90%"}, {"frequency_cm-1": 90, "symmetry": "B1u", "allowed_in": "neither Raman nor infrared", "gruneisen_parameter": 2.1, "slope_cm-1_per_GPa": 1.2, "kinetic_energy_and_motion": "Pt 100%"}, {"frequency_cm-1": 99, "symmetry": "Eu", "allowed_in": "infrared", "gruneisen_parameter": 1.8, "slope_cm-1_per_GPa": 1.2, "kinetic_energy_and_motion": "Pt 95%"}, {"frequency_cm-1": 113, "symmetry": "B1u", "allowed_in": "neither Raman nor infrared", "gruneisen_parameter": 2.2, "slope_cm-1_per_GPa": 1.6, "kinetic_energy_and_motion": "Pt 100%"}, {"frequency_cm-1": 116, "symmetry": "Eu", "allowed_in": "infrared", "gruneisen_parameter": 3.6, "slope_cm-1_per_GPa": 2.8, "kinetic_energy_and_motion": "Pt 87%"}, {"frequency_cm-1": 117, "symmetry": "A2u", "allowed_in": "infrared", "gruneisen_parameter": 3.0, "slope_cm-1_per_GPa": 2.3, "kinetic_energy_and_motion": "Ca 93%"}, {"frequency_cm-1": 120, "symmetry": "B1g", "allowed_in": "Raman", "gruneisen_parameter": 2.6, "slope_cm-1_per_GPa": 2.0, "kinetic_energy_and_motion": "Ca 100%"}, {"frequency_cm-1": 126, "symmetry": "A1g", "allowed_in": "Raman", "gruneisen_parameter": 2.3, "slope_cm-1_per_GPa": 1.9, "kinetic_energy_and_motion": "Pt 94%"}, {"frequency_cm-1": 152, "symmetry": "A2u", "allowed_in": "infrared", "gruneisen_parameter": 2.5, "slope_cm-1_per_GPa": 2.5, "kinetic_energy_and_motion": "Pt 95%"}, {"frequency_cm-1": 172, "symmetry": "A2u", "allowed_in": "infrared", "gruneisen_parameter": 2.41, "slope_cm-1_per_GPa": 2.8, "kinetic_energy_and_motion": "Pt 98%"}, {"frequency_cm-1": 187, "symmetry": "Eu", "allowed_in": "infrared", "gruneisen_parameter": 2.27, "slope_cm-1_per_GPa": 2.8, "kinetic_energy_and_motion": "Ca 83%"}, {"frequency_cm-1": 198, "symmetry": "Eg", "allowed_in": "Raman", "gruneisen_parameter": 2.22, "slope_cm-1_per_GPa": 2.9, "kinetic_energy_and_motion": "Ca 87%"}, {"frequency_cm-1": 285, "symmetry": "Eu", "allowed_in": "infrared", "gruneisen_parameter": 1.7, "slope_cm-1_per_GPa": 3.2, "kinetic_energy_and_motion": "P 78%, Pt 19%; stretches Pt–P"}, {"frequency_cm-1": 328, "symmetry": "Eg", "allowed_in": "Raman", "gruneisen_parameter": 1.12, "slope_cm-1_per_GPa": 2.4, "kinetic_energy_and_motion": "P 97%; stretches Pt–P"}, {"frequency_cm-1": 446, "symmetry": "A2u", "allowed_in": "infrared", "gruneisen_parameter": 1.63, "slope_cm-1_per_GPa": 4.8, "kinetic_energy_and_motion": "P 89%; stretches Pt–P"}, {"frequency_cm-1": 468, "symmetry": "A1g", "allowed_in": "Raman", "gruneisen_parameter": 1.57, "slope_cm-1_per_GPa": 4.8, "kinetic_energy_and_motion": "P 94%; stretches Pt–P"}], "bulk_modulus_GPa": 151, "percent_change_of_axes_for_1_percent_of_volume": {"a": 0.4, "c": 0.2}}, "structure": {"origin_choice": 2, "cell": {"a": 5.693, "c": 5.431}, "sites": [["Ca", "2a", 0.75, 0.25, 0], ["Pt", "2c", 0.25, 0.25, 0.1369], ["Pt", "4e", 0, 0, 0.5], ["P", "2c", 0.25, 0.25, 0.7317]], "relaxed_in": "r²SCAN", "starting_structure": "a calculated one from the Materials Cloud three-dimensional crystals database, as copied in the data set Massive Atomic Diversity"}, "ground_state": {"method": "r²SCAN", "program": "our DFT code", "energy_above_hull_meV_per_atom": 0, "magnetic_order": "none"}, "notes_on_the_results": {"notes": ["If it's really a metal, free electrons largely hide the infrared lines.", "A separate calculation of its harmonic spectrum, by frozen waves, found no imaginary mode at its own wavevectors.", "The remaining notes are on the crystal's structure and ground state.", "An estimate puts this formula's other structure higher. It rests on a stored DFT result in VASP's r²SCAN, shifted by a fit to the scale of our DFT code's r²SCAN. Only the shift depends on a structure that a learned potential relaxed."]}, "run_times": {"this_property": ["Our DFT code, r²SCAN relaxation in a fixed cell, 5 runs (10 atoms, 490 k-points): from 10 s (2 steps) to 15 s (4 steps) on 16 vCPUs (AMD EPYC), summing to 58 s.", "Our DFT code, r²SCAN DFPT Γ-point phonons with their ground state, 3 runs (10 atoms, 490 k-points): 12 min each on 16 vCPUs (AMD EPYC), summing to 37 min.", "Together these used 10 vCPU-hours."]}}